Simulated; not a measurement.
{"formula": "Cs8CmO6", "space_group": "P-1", "property": "refractive index and optical absorption", "method": {"name": "r²SCAN+rVV10 by independent particles, moved to HSE06's gap, without excitons, local fields, phonons or spin–orbit coupling", "program": "dft", "known_error": "We have no test on magnets, and in our tests on 54 other crystals with direct gaps over 1.2 eV, it missed the refractive index measured below the gap by 3% on average."}, "notes": ["The onsets share the error of HSE06's gap. We have no test on such magnets, and in our tests on four magnetic dioxides of actinides HSE06 missed the measured gap by 0.3 eV on average.", "Coordinates of k are in the reciprocal axes of the conventional cell.", "The remaining notes are on the crystal's structure and ground state.", "Nearly all the compounds of Cm from which the hull is built are copies of like elements' compounds, so a missing competing phase is likelier than usual.", "A partly filled 5f shell has several states in r²SCAN, and a calculation can end in one that is up to 0.1 eV per atom above the lowest, with another gap and another ranking of the magnetic orders. An order of the 5f electrons can distort a crystal far more here than it really does: in our tests it strained a cubic one by 3.5%.", "The ground state's moments on curium are the spins alone, without the orbital moments that spin–orbit coupling brings. The real moments on curium, and their order, may be quite different, or they may vanish.", "r²SCAN puts the filled 5f levels of curium too high and the empty ones too low, so the real gap may be much wider than r²SCAN's, as it was by 1.5 to 2 eV in our tests of three dioxides.", "r²SCAN+rVV10 can choose the wrong magnetic order, or give one to a crystal that really has none."], "caution": "Some of these results are doubtful; see the notes after them.", "values": {"refractive_index_at_long_wavelengths": 2.01, "electronic_permittivity": 4.04, "refractive_index_at_589_nm": 2.09, "refractive_index_at_589_nm_by_polarisation": {"at 21° from b": 2.04, "at 44° from a": 2.05, "at 47° from c": 2.17}, "birefringence_at_long_wavelengths": 0.113, "birefringence_at_589_nm": 0.133, "abbe_number": null, "onset_of_direct_absorption_at_1_per_μm_eV": 1.91, "onset_above_band_gap_eV": 0.08, "onset_of_direct_absorption_at_10_per_μm_eV": 3.67, "direct_absorption_at_589_nm_per_μm": 1.3, "efficiency_of_an_ideal_solar_cell_0.5_μm_thick_by_direct_absorption_percent": 16.3}, "structure": {"cell": {"a": 7.158, "b": 7.186, "c": 10.037, "alpha": 110.74, "beta": 90.11, "gamma": 119.87}, "sites": [["Cs", "2i", 0.1017, 0.5502, 0.3168], ["Cs", "2i", 0.2391, 0.1324, 0.6822], ["Cs", "2i", 0.3275, 0.655, 0], ["Cs", "2i", 0.4475, 0.2053, 0.3086], ["Cm", "1a", 0, 0, 0], ["O", "2i", 0.0504, 0.8452, 0.1651], ["O", "2i", 0.199, 0.9123, 0.8654], ["O", "2i", 0.3128, 0.3736, 0.1642]], "relaxed_in": "r²SCAN+rVV10", "starting_structure": "a guess, made by putting other elements into another crystal's structure, with its cell estimated from like compounds, by learned potentials and a fit to DFT's volumes"}, "ground_state": {"method": "r²SCAN+rVV10", "program": "dft", "energy_above_hull_meV_per_atom": 38, "magnetic_order": "ferromagnetic", "kind_of_order_is_decided_in_this_method": false}, "notes_on_the_results": {"notes": ["Every transition is moved up by 1.10 eV, which makes the least direct gap 1.86 eV, as in HSE06. The band gap in HSE06 is 1.83 eV, and without phonons nothing is absorbed between the two.", "The transition across r²SCAN+rVV10's least direct gap, at a point near k = (−0.22, 0.1, 0.13), is weak: its Kane energy 2|p|²/m is 0.02 eV, as a mean over polarisations. The first transition at that point whose mean Kane energy is 1 eV or more lies 2.62 eV higher.", "Some polarisation reaches 1 per μm at 1.87 eV, and at 2.69 eV all of them do, a spread of 0.82 eV. The first polarisation lies at 31° from b and the last along a, 89° apart. In between, the strongest absorption falls back to 0.02 per μm, at 2.24 eV.", "Up to 9 eV, the mean ε₂, smoothed by 0.1 eV, has peaks of 0.96 at 3.1 eV and 5.7 at 4.7 eV.", "Light of 589 nm lies above the direct gap, so the index there is the real part of a complex one, which we haven't tested and which can change fast with the wavelength. The mean index rises by 0.0697 from 656 to 486 nm, for an Abbe number of 15.6, which doesn't count, since the crystal absorbs at or near those wavelengths.", "Sunlight (AM1.5G) offers 18.8 mA/cm² above the band gap of 1.83 eV, of which a film 500 nm thick on a mirror, with no reflection at its front, absorbs 11.6. With only the radiative loss of a perfect absorber with that gap, a film's efficiency would be 16.3%. That is as uncertain as the absorption near the edge.", "The shift exceeds the gap that it corrects, so the strength of the absorption near the edge is uncertain. Where that absorption is strong, the index is uncertain too, even at long wavelengths. In a magnet one shift for all transitions is crude, and those within an ion's own shell, which colour many such crystals, are missing. Local fields would lower the index and the absorption most for light polarised perpendicular to its layers. In our tests on four layered semiconductors, that index less the one within the layers was 0.2 to 0.6 too high, so a large birefringence may be half the real one, and a small one many times too small or of the wrong sign. If p, d or f levels of Cm form a band edge, spin–orbit coupling mixes them, which can brighten a weak or forbidden transition, though not one that parity forbids, and can shrink the spread between polarisations. r²SCAN+rVV10 misplaces the f levels of Cm, so the transitions from or to them are unreliable.", "The remaining notes are on the crystal's structure and ground state.", "The crystal's relaxation began in space group R-3 with 15 atoms in the primitive cell, and didn't keep that symmetry.", "The magnetic order is undecided, since the lowest states are too close to rank with confidence. The spins lie 7.2 Å or more apart and hardly couple, so they would be paramagnetic at all but the lowest temperatures."]}, "run_times": {"this_property": ["HSE06 single point with band energies, 2 runs (15 atoms, 18 k-points, bands at 10 k-points, spin-polarised): 10 to 12 min each on 16 vCPUs (Intel Xeon).", "PBEsol+U single point, 2 runs (15 atoms, 8 k-points, spin-polarised): 29 to 33 s each on 4 vCPUs (Intel Xeon).", "PBEsol+U search for the lowest filling of the orbitals (15 atoms, 8 k-points, spin-polarised, light settings): 4.7 min on 4 vCPUs (Intel Xeon).", "r²SCAN+rVV10 single point with independent-particle optics, 2 runs (15 atoms, 108 k-points, spin-polarised): 98 s (1 k-point for the optics, 36 empty bands) and 25 min (86 empty bands, k·p interpolation between the k-points) on 16 vCPUs (Intel Xeon).", "Together these used 14 vCPU-hours."]}}